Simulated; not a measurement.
{"formula": "CuAuBi", "space_group": "P-3m1", "property": "Mössbauer parameters", "of": {"nucleus": "197Au"}, "method": {"name": "r²SCAN+rVV10", "program": "dft", "known_error": "Those of linear gold(I) were 11 to 38% too small, and those of square-planar gold(III) up to 1.9 mm/s off, most of all where the measured one is near zero."}, "notes": ["Spin–orbit coupling is left out, which can move the gradients at and beside Au and Bi. In our tests it moved some heavy elements' by next to nothing, and Bi's in Bi₂Se₃ by over half.", "The line was fitted to shifts from −1.47 to +2.45 mm/s, so one outside that range may be further off."], "structure": {"cell": {"a": 4.09, "c": 8.537}, "sites": [["Cu", "2d", "1/3", "2/3", 0.0161], ["Au", "2c", 0, 0, 0.1651], ["Bi", "2d", "1/3", "2/3", 0.6495]], "relaxed_in": "r²SCAN+rVV10", "starting_structure": "a calculated one from the Alexandria database"}, "values": {"sites": {"Au": {"isomer_shift_mm_per_s": null, "quadrupole_splitting_mm_per_s": -0.94, "Vzz_1e21_V_per_m2": -8.83, "asymmetry": 0, "Vzz_axis": "along c (towards a neighbouring Au)"}}}, "ground_state": {"method": "r²SCAN+rVV10", "program": "dft", "energy_above_hull_meV_per_atom": 84, "magnetic_order": "none"}, "notes_on_the_results": {"notes": ["The parameters are for atoms at rest. Velocities are for the γ ray of 77.3 keV. The splitting has the sign of eQVzz, for the ground level's tabulated quadrupole moment Q of +547 mb (Stone, IAEA, INDC(NDS)-0833, 2021).", "At Au the isomer shift comes out as +2.52 mm/s.", "By Löwdin's projections in the DFT code, Au's d orbitals hold 9.66 electrons, and dxy + dx²−y² − (dxz + dyz)/2 − dz² is +0.02, with z along the axis of Vzz. These counts move charge from anions to cations, so they compare only between sites with like neighbours, and to about 0.03 electron. A positive imbalance makes Vzz more positive, but uneven p orbitals, which aren't counted, often outweigh it.", "The isomer shift is against a source in Pt, from the density at the nucleus by a straight line that is fitted to the measured shifts of 12 sites. It misses those by nearly a fifth of their range, so the shift isn't given as a value."]}, "run_times": {"this_property": ["r²SCAN+rVV10 single point with electric field gradients (6 atoms, 4,000 k-points): 1.9 min on 4 vCPUs (Intel Xeon).", "r²SCAN+rVV10 single point with electric field gradients on a coarser k-mesh as a check (6 atoms, 1,944 k-points): 60 s on 4 vCPUs (Intel Xeon).", "r²SCAN+rVV10 single point (6 atoms, 882 k-points): 21 s on 4 vCPUs (AMD EPYC).", "Together these used 13 vCPU-minutes."]}}